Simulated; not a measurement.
{"formula": "CeCoIn5", "space_group": "P4/mmm", "property": "surface energy and work function", "of": {"face": "(1 0 0)", "terminations": ["3 In, with CeCoIn2 at 2.32 Å beneath it as cut", "CeCoIn2, with 3 In at 2.32 Å beneath it as cut"]}, "method": {"name": "r²SCAN on a slab", "program": "dft", "known_error": "In our r²SCAN tests on four faces of Fe and Ni, work functions were 0.25 to 1.0 eV too low, and Fe's mean surface energy matched measurement; other magnets' are untested."}, "notes": ["The slab was started in the crystal's magnetic order, and no other was tried at the face.", "Its f electrons can settle in other orbitals than the crystal's, which isn't checked directly. In our tests that moved a metal's surface energy by about 0.1 J/m², and made an oxide's far too high.", "The surface stress is rough: in our test on one face of a metal, it went from 0.8 to 1.9 N/m with the mesh and the thickness.", "The moments are sizes, for each element's outermost atoms, however deep those lie. Each is within a sphere whose radius is about 0.4 of its atom's shortest bond, so a change in that bond at the face changes the value by that alone.", "The cut breaks 17.3 In–In (3.28 Å), 11.5 Ce–In (3.28 Å) and 5.8 Co–In (2.72 Å) bonds per nm², for the two new faces together.", "The slab's two sides differ, so its energy and stress are their means, and any pair of numbers is in the order of the terminations.", "The slab is bare and stoichiometric. A learned potential (PET-OMat) chose its cut and starting positions, from which r²SCAN relaxed it, with its middle held. A reconstruction may have been missed, and no other thickness was tried.", "The remaining notes are on the crystal's structure and ground state.", "r²SCAN leaves the 4f electron of trivalent Ce at the Fermi level, which can make an insulator a metal. A partly filled 4f shell has several states in r²SCAN, and a calculation can end in one that is up to 0.1 eV per atom above the lowest.", "r²SCAN can give a metal moments that are too large, or that the real one lacks, and can choose the wrong order."], "caution": "Some of these results are doubtful; see the notes after them.", "structure": {"cell": {"a": 4.635, "c": 7.492}, "sites": [["Ce", "1a", 0, 0, 0], ["Co", "1b", 0, 0, 0.5], ["In", "1c", 0.5, 0.5, 0], ["In", "4i", 0, 0.5, 0.3089]], "relaxed_in": "r²SCAN", "starting_structure": "a measured one from the Crystallography Open Database", "slab": {"atoms": 42, "thickness_A": 13.9, "surface_cell": {"a": 7.49, "b": 9.27, "gamma": 90.0}}}, "values": {"mean_surface_energy_J_per_m2": 0.95, "work_function_eV": [4.32, 3.67], "mean_tensile_surface_stress_averaged_over_directions_N_per_m": 0.9, "outer_atoms_move_out_from_slab_middle_A": [{"In": {"least": 0.01, "greatest": 0.13}}, {"Ce": 0.09, "Co": -0.14, "In": 0.12}], "moment_within_spheres_of_topmost_atoms_μB": [{"Ce": 0.98, "Co": 1.15}, {"Ce": 1.13, "Co": 1.73}], "their_moment_within_spheres_in_the_crystal_μB": [{"Ce": 0.98, "Co": 1.06}, {"Ce": 0.98, "Co": 1.06}]}, "ground_state": {"method": "r²SCAN", "program": "dft", "energy_above_hull_meV_per_atom": 0, "magnetic_order": "antiferromagnetic"}, "notes_on_the_results": {"notes": ["Those differ slightly, which adds to the error of any difference between the runs, and can by itself fail a check.", "The final run, on a finer mesh than the relaxation's, leaves forces of up to 0.18 eV/Å, so the moves are rough.", "Another cut of this face gives 1.02 J/m²."]}, "run_times": {"this_property": ["The learned potential PET-OMat, first guess at the structure, which DFT may not use (14 atoms): 13 s on 4 vCPUs (AMD EPYC).", "The learned potential PET-OMat, screening and relaxations of candidate slabs, 4 runs (at most 96 atoms): from 34 s (1 face) to 5.5 min (13 faces) on 16 vCPUs (AMD EPYC), summing to 7.9 min.", "r²SCAN relaxation in a fixed cell, with its SCF unconverged (42 atoms, 24 k-points, spin-polarised, cell with vacuum): 95 s on one H100 GPU.", "r²SCAN relaxation in a fixed cell, with its SCF unconverged (28 atoms, 36 k-points, spin-polarised, cell with vacuum): 6.8 min on 16 vCPUs (AMD EPYC).", "r²SCAN relaxation in a fixed cell, 2 runs (spin-polarised, cell with vacuum): 5.4 min (28 atoms, 36 k-points, 5 steps) and 12 min (42 atoms, 24 k-points, 4 steps) on one H100 GPU.", "r²SCAN relaxation in a fixed cell (28 atoms, 36 k-points, spin-polarised, cell with vacuum, 6 steps): 2.5 h on 4 vCPUs (Intel Xeon Platinum 8488C).", "r²SCAN relaxation in a fixed cell (42 atoms, 20 k-points, spin-polarised, cell with vacuum, 4 steps): 69 min on 16 vCPUs (Intel Xeon Platinum 8488C).", "r²SCAN single point, with its SCF unconverged, 2 runs (spin-polarised, cell with vacuum): 9.5 min (28 atoms, 81 k-points) and 62 min (42 atoms, 54 k-points) on 16 vCPUs (AMD EPYC).", "r²SCAN single point, 2 runs (spin-polarised, cell with vacuum): 29 min (28 atoms, 81 k-points) and 1.7 h (42 atoms, 54 k-points) on 32 vCPUs (Intel Xeon).", "r²SCAN single point (28 atoms, 81 k-points, spin-polarised, cell with vacuum): 18 min on 16 vCPUs (Intel Xeon).", "r²SCAN single point (42 atoms, 48 k-points, spin-polarised, cell with vacuum): 2.0 min on one H100 GPU.", "r²SCAN single point, 3 runs (14 atoms, spin-polarised): from 66 s (9×9×9 k-mesh) to 3.3 min (672 k-points) on 4 vCPUs, summing to 6.7 min.", "r²SCAN single point (42 atoms, 48 k-points, spin-polarised, cell with vacuum): 4.7 min on 16 vCPUs (AMD EPYC).", "r²SCAN relaxation in a fixed cell (42 atoms, 20 k-points, spin-polarised, cell with vacuum, 6 steps): 12 s on one H100 GPU.", "Together these used 129 vCPU-hours and 21 min of an H100.", "These runs were for 5 cuts of its faces together."]}}